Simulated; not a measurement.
{"formula": "NbFeSb", "space_group": "F-43m", "property": "relaxed structure and ground state", "method": {"name": "OFR2", "program": "VASP 6.6.1", "in_general": "The crystal is relaxed with density functional theory in VASP, a plane-wave PAW code, using OFR2, a meta-GGA functional that takes the density's Laplacian in place of the orbitals' kinetic energy, with spin. DFT starts from a learned potential's guess (PET-MAD or PET-OMat) where that lies near the starting structure, and from the starting structure too where the guess goes far. A few collinear magnetic orders are tried wherever a moment survives, and the relaxation keeps the starting symmetry unless such an order lowers it. All this is at 0 K, for perfectly ordered crystals, without zero-point energy, spin–orbit coupling, a Hubbard U or long-range dispersion forces. VASP gives the energies, forces and stresses, and our own optimiser moves the atoms and the cell, with the stress corrected for the finite cutoff. In our tests 14 of 17 magnets with up to four atoms gave a result, for 4 to 38 core-hours each, and most larger ones hadn't after three hours on 16 CPUs. Its stress missed its energy's slope by enough to move the volumes of elemental H, Mn and Fe by 4 to 5%, and its forces on Zr were noisy by up to 0.08 eV/Å. Two elements that it doesn't take here converged in it to energies that seem too low by over 0.1 eV per atom, and a compound could do the same.", "caveats": ["In our tests this functional took one or more elements, which it isn't run on, to energies that seem too low by over 0.1 eV per atom. A compound could do the same."]}, "values": {"volume_Å3_per_atom": 17.18, "density_g_per_cm3": 8.72, "formation_energy_eV_per_atom": -0.372, "band_gap_eV": 0.65, "least_direct_gap_eV": 1.3, "magnetic_order": "none"}, "structure": {"cell": {"a": 5.908}, "sites": [["Nb", "4a", 0, 0, 0], ["Fe", "4c", 0.25, 0.25, 0.25], ["Sb", "4b", 0.5, 0.5, 0.5]], "relaxed_in": "OFR2", "starting_structure": "a calculated one from the Materials Project", "before_relaxation": {"space_group": "F-43m", "cell": {"a": 5.941}, "sites": [["Nb", "4a", 0, 0, 0], ["Fe", "4c", 0.25, 0.25, 0.25], ["Sb", "4b", 0.5, 0.5, 0.5]]}}, "notes_on_the_results": {"notes": ["Relaxed NbFeSb: space group F-43m, 3 atoms in the primitive cell, 17.18 Å³ per atom, 8.72 g/cm³", "Neighbours: Nb has 4 Fe at 2.56 Å and 6 Sb at 2.95 Å. Fe has 4 Sb at 2.56 Å and 4 Nb at 2.56 Å. Sb has 4 Fe at 2.56 Å and 6 Nb at 2.95 Å.", "Formation energy: −0.372 eV per atom, from bcc Nb (space group Im-3m), ferromagnetic bcc Fe (space group Im-3m) and rhombohedral Sb (space group R-3m).", "Magnetism: no moments survive from a start with parallel spins.", "Band gap (OFR2): 0.65 eV, indirect, from L to X. The least direct gap is 1.30 eV, at X."]}, "run_times": {"this_calculation": ["VASP, OFR2 single point, 2 runs (3 atoms): 4.2 min (5×5×5 k-mesh, spin-polarised, light settings) and 6.2 min (7×7×7 k-mesh) on 4 vCPUs.", "The learned potential PET-OMat, finite-difference Hessian to precondition DFT's relaxation (3 atoms): 8 s on 4 vCPUs (AMD EPYC).", "VASP, OFR2 relaxation (3 atoms, 5×5×5 k-mesh, 3 steps): 5.8 min on 4 vCPUs (Intel Xeon).", "VASP, OFR2 single point with band energies (3 atoms, 7×7×7 k-mesh, bands at 118 k-points): 5.8 min on 4 vCPUs (Intel Xeon).", "Together these used 88 vCPU-minutes."]}}